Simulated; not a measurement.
{"formula": "La6RhZn5", "space_group": "Immm", "property": "optical response and colour of a metal", "method": {"name": "r²SCAN", "program": "dft", "known_error": "In our tests on 21 metals, its reflectance near 633 nm missed the measured one by 4 percentage points in the median, but by 19 to 28 in copper, TiN and AuAl₂, and in an earlier test by 38 in VN."}, "notes": ["The spectrum is that of independent particles, without local fields or spin–orbit coupling. The free electrons' damping isn't calculated, but taken as 0.1 eV. The transitions between bands are smeared by 0.1 eV, and their lifetimes, which would smooth peaks and dips, are left out.", "A reflectance is a flat surface's at normal incidence, and the colour is that of its mirror reflection in daylight. They and ε are means over polarisations. The film is free-standing and has that mean ε, and the sunlight is AM1.5G. The sphere is far smaller than the wavelength, and a value for a range is a mean over photon energy. The dip is the lowest clear local minimum from 390 to 750 nm, and its place is only rough.", "r²SCAN misplaces the f levels of La, so the transitions from or to them are unreliable.", "The lowest plasmon is taken as the first energy at which ε₁ rises through zero with an ε₂ under 2, or under 5 if that zero is sharp. The strongest peak of energy loss can lie far higher. Over 8 eV ε₁ often grazes zero, so the plasmon can be many eV wide, and another zero could have counted. Its energy hasn't been tested against measurement."], "values": {"unscreened_plasma_energy_of_free_electrons_eV": 2.95, "least_unscreened_plasma_energy_over_polarisations_eV": 2.76, "polarisation_of_plasmon_and_onset": "along a", "lowest_plasmon_eV": 11.59, "interband_onset_eV": null, "reflectance_percent": {"450 nm": 60, "550 nm": 58, "633 nm": 57, "650 nm": 56}, "permittivity_at_633_nm": {"ε1": -2.4, "ε2": 21}, "dip_in_reflectance": {"wavelength_nm": 660, "reflectance_percent": 56}, "interband_ε2": {"0.5 eV": 89, "0.75 eV": 44, "1 eV": 35, "1.25 eV": 28, "1.5 eV": 24, "2 eV": 21, "3 eV": 9.8, "5 eV": 7.4}, "plasmonic_quality_−ε1/ε2_at_633_nm": 0.11, "colour_CIELAB": {"L*": 81, "a*": -2, "b*": -1, "C*": 2}, "sunlight_absorbed_by_an_opaque_piece_percent": 38, "daylight_through_a_10_nm_film_percent": 22, "width_of_hyperbolic_range_eV": 0.0, "absorption_of_a_small_sphere_in_water_um2_per_um3": {"400 to 700 nm": 18, "700 to 1350 nm": 5.5}, "mean_interband_ε2_from_800_to_2500_nm": 39}, "structure": {"cell": {"a": 5.268, "b": 7.443, "c": 15.785}, "sites": [["La", "4g", 0, 0.2376, 0], ["La", "8l", 0, 0.2609, 0.3417], ["Rh", "2b", 0, 0.5, 0.5], ["Zn", "2c", 0.5, 0.5, 0], ["Zn", "4i", 0, 0, 0.1833], ["Zn", "4j", 0.5, 0, 0.3286]], "relaxed_in": "r²SCAN", "starting_structure": "a calculated one from the Alexandria database"}, "ground_state": {"method": "r²SCAN", "program": "dft", "energy_above_hull_meV_per_atom": 22, "magnetic_order": "none"}, "notes_on_the_results": {"notes": ["The free electrons' plasma energy is 2.95 eV (3.2 along a, 2.9 along b and 2.8 along c). The plasmon is given for light polarised along a, where the crystal conducts best. With the transitions between bands, the lowest plasmon lies at 11.59 eV, where that polarisation's ε₁ rises through zero and ε₂, with the free electrons' part, is 0.54.", "For light polarised along a, the ε₂ of the transitions between bands is already over 1 at 0.3 eV, the lowest energy that is looked at, so no onset is given. A clear window, in which it stays under 1 just above the plasmon, is looked for only where the plasmon lies under 5 eV.", "The absorption of a small sphere of it in water has no strong, clear peak between 0.5 and 5 eV, but rises to 69 μm² per μm³ by 5 eV. The sphere's plasmon needs ε₁ near −3.5 and a small ε₂."]}, "run_times": {"this_property": ["r²SCAN single point with independent-particle optics (12 atoms, 192 k-points, 96-point k-mesh for the optics, 236 bands, k·p interpolation between the k-points): 4.0 min on 4 vCPUs (AMD EPYC)."]}}